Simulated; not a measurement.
{"formula": "TiTa3V8", "space_group": "P3m1", "property": "optical response and colour of a metal", "method": {"name": "r²SCAN", "program": "dft", "known_error": "In our tests on 21 metals, its reflectance near 633 nm missed the measured one by 4 percentage points in the median, but by 19 to 28 in copper, TiN and AuAl₂, and in an earlier test by 38 in VN."}, "notes": ["The spectrum is that of independent particles, without local fields or spin–orbit coupling. The free electrons' damping isn't calculated, but taken as 0.1 eV. The transitions between bands are smeared by 0.1 eV, and their lifetimes, which would smooth peaks and dips, are left out.", "A reflectance is a flat surface's at normal incidence, and the colour is that of its mirror reflection in daylight. They and ε are means over polarisations. The film is free-standing and has that mean ε, and the sunlight is AM1.5G. The sphere is far smaller than the wavelength, and a value for a range is a mean over photon energy.", "The lowest plasmon is taken as the first energy at which ε₁ rises through zero with an ε₂ under 2, or under 5 if that zero is sharp. The strongest peak of energy loss can lie far higher. Over 8 eV ε₁ often grazes zero, so the plasmon can be many eV wide, and another zero could have counted. Its energy hasn't been tested against measurement."], "structure": {"cell": {"a": 5.053, "c": 8.052}, "sites": [["Ti", "1a", 0, 0, 0], ["Ta", "1a", 0, 0, 0.3751], ["Ta", "1b", "1/3", "2/3", 0.4999], ["Ta", "1b", "1/3", "2/3", 0.8751], ["V", "1c", "2/3", "1/3", 0.4372], ["V", "1c", "2/3", "1/3", 0.938], ["V", "3d", 0.4962, 0.5038, 0.187], ["V", "3d", 0.837, 0.163, 0.6878]], "relaxed_in": "r²SCAN", "starting_structure": "a calculated one from the Alexandria database"}, "values": {"unscreened_plasma_energy_of_free_electrons_eV": 2.48, "least_unscreened_plasma_energy_over_polarisations_eV": 2.22, "polarisation_of_plasmon_and_onset": "across c", "lowest_plasmon_eV": 20.27, "interband_onset_eV": null, "reflectance_percent": {"450 nm": 62, "550 nm": 63, "633 nm": 62, "650 nm": 62}, "permittivity_at_633_nm": {"ε1": 2.7, "ε2": 38}, "interband_ε2": {"0.5 eV": 80, "0.75 eV": 59, "1 eV": 49, "1.25 eV": 40, "1.5 eV": 40, "2 eV": 37, "3 eV": 20, "5 eV": 15}, "colour_CIELAB": {"L*": 84, "a*": -2, "b*": 1, "C*": 2}, "sunlight_absorbed_by_an_opaque_piece_percent": 37, "daylight_through_a_10_nm_film_percent": 11, "width_of_hyperbolic_range_eV": 0.0, "absorption_of_a_small_sphere_in_water_um2_per_um3": {"400 to 700 nm": 9.6, "700 to 1350 nm": 3.2}, "mean_interband_ε2_from_800_to_2500_nm": 51}, "ground_state": {"method": "r²SCAN", "program": "dft", "energy_above_hull_meV_per_atom": 29, "magnetic_order": "none"}, "notes_on_the_results": {"notes": ["The free electrons' plasma energy is 2.48 eV (2.6 across c and 2.2 along c). The plasmon is given for light polarised across c, where the crystal conducts best. That polarisation's ε₁ first rises through zero at 0.75 eV, but with an ε₂ of 54 that is too damped to count as a plasmon. The lowest zero that is sharp, or has little loss, is the plasmon at 20.27 eV.", "For light polarised across c, the ε₂ of the transitions between bands is already over 1 at 0.3 eV, the lowest energy that is looked at, so no onset is given. A clear window, in which it stays under 1 just above the plasmon, is looked for only where the plasmon lies under 5 eV.", "The absorption of a small sphere of it in water has no strong, clear peak between 0.5 and 5 eV, but rises to 33 μm² per μm³ by 5 eV. The sphere's plasmon needs ε₁ near −3.5 and a small ε₂.", "From 0.39 eV to 0.75 eV, ε₁ is negative for one polarisation and positive for another, and that is the widest of several such stretches. But to count as hyperbolic it has to be larger in size than ε₂ in both, and no such range is 0.05 eV wide. Within that stretch it comes nearest at 0.53 eV, where ε is −26 + 80i across c and 25 + 79i along c."]}, "run_times": {"this_property": ["r²SCAN single point with independent-particle optics (12 atoms, 450 k-points, 194 bands, k·p interpolation between the k-points): 2.5 min on 4 vCPUs (AMD EPYC)."]}}